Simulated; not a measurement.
{"formula": "Hg4CdS5", "space_group": "P3m1", "property": "Raman spectrum", "method": {"name": "harmonic modes at Γ, from force constants by displacements in r²SCAN+rVV10, and Born charges and Raman tensors by perturbation theory in r²SCAN, with Placzek's formula for a powder's areas at 532 nm and 300 K, off resonance", "program": "The DFT code, with our own scripts for the modes, their symmetries and their areas", "known_error": "In our tests on 40 insulators, half of 110 measured Raman lines were met within 1.4%, and nine in ten within 7%."}, "notes": ["Those differ slightly, which adds to the error of any difference between the runs, and can by itself fail a check.", "Strongest means of largest area. Widths aren't calculated, and a narrow line may stand taller.", "Only a few kinds of bond are examined in naming a mode's motion, so it may also stretch others.", "Polar modes are given at their transverse frequencies, with only the Raman area that is scattered within about 15 cm⁻¹ of those. Their longitudinal and oblique waves scatter at other frequencies, and are left out of the lines, the total and the shares.", "Stability away from Γ wasn't calculated."], "caution": "Some of these results are doubtful; see the notes after them.", "structure": {"cell": {"a": 4.165, "c": 33.946}, "sites": [["Hg", "1a", 0, 0, 0], ["Hg", "1a", 0, 0, 0.1988], ["Hg", "1a", 0, 0, 0.3979], ["Hg", "1a", 0, 0, 0.5987], ["Hg", "1a", 0, 0, 0.7994], ["Hg", "1b", "1/3", "2/3", 0.4984], ["Hg", "1b", "1/3", "2/3", 0.6991], ["Hg", "1b", "1/3", "2/3", 0.8998], ["Cd", "1b", "1/3", "2/3", 0.1], ["Cd", "1b", "1/3", "2/3", 0.2989], ["S", "1a", 0, 0, 0.1235], ["S", "1a", 0, 0, 0.3225], ["S", "1a", 0, 0, 0.5233], ["S", "1a", 0, 0, 0.724], ["S", "1a", 0, 0, 0.9247], ["S", "1b", "1/3", "2/3", 0.025], ["S", "1b", "1/3", "2/3", 0.224], ["S", "1b", "1/3", "2/3", 0.423], ["S", "1b", "1/3", "2/3", 0.6237], ["S", "1b", "1/3", "2/3", 0.8244]], "relaxed_in": "r²SCAN+rVV10", "starting_structure": "a calculated one from the Alexandria database"}, "values": {"lines_allowed_by_symmetry": 38, "strongest_line_cm-1": null, "strongest_line_percent_of_area": null, "strongest_line_efficiency_1e-9_per_cm_per_sr": null, "total_efficiency_1e-9_per_cm_per_sr": null, "lines": [{"frequency_cm-1": 12, "symmetry": "E", "area_percent_of_strongest": null, "kinetic_energy_and_motion": "Hg 82%"}, {"frequency_cm-1": 12, "symmetry": "E", "area_percent_of_strongest": null, "kinetic_energy_and_motion": "Hg 74%"}, {"frequency_cm-1": 18, "symmetry": "E", "area_percent_of_strongest": null, "kinetic_energy_and_motion": "Hg 88%"}, {"frequency_cm-1": 19, "symmetry": "E", "area_percent_of_strongest": null, "kinetic_energy_and_motion": "Hg 87%"}, {"frequency_cm-1": 19, "symmetry": "E", "area_percent_of_strongest": null, "kinetic_energy_and_motion": "Hg 91%"}, {"frequency_cm-1": 20, "symmetry": "E", "area_percent_of_strongest": null, "kinetic_energy_and_motion": "Hg 91%"}, {"frequency_cm-1": 21, "symmetry": "E", "area_percent_of_strongest": null, "kinetic_energy_and_motion": "Hg 89%"}, {"frequency_cm-1": 28, "symmetry": "E", "area_percent_of_strongest": null, "kinetic_energy_and_motion": "Cd 56%, Hg 29%"}, {"frequency_cm-1": 30, "symmetry": "E", "area_percent_of_strongest": null, "kinetic_energy_and_motion": "Cd 70%, S 18%"}, {"frequency_cm-1": 34, "symmetry": "A1", "area_percent_of_strongest": null, "kinetic_energy_and_motion": "Hg 82%"}, {"frequency_cm-1": 36, "symmetry": "A1", "area_percent_of_strongest": null, "kinetic_energy_and_motion": "Hg 72%"}, {"frequency_cm-1": 61, "symmetry": "A1", "area_percent_of_strongest": null, "kinetic_energy_and_motion": "Hg 90%"}, {"frequency_cm-1": 65, "symmetry": "A1", "area_percent_of_strongest": null, "kinetic_energy_and_motion": "Hg 83%"}, {"frequency_cm-1": 79, "symmetry": "A1", "area_percent_of_strongest": null, "kinetic_energy_and_motion": "Hg 95%"}, {"frequency_cm-1": 84, "symmetry": "A1", "area_percent_of_strongest": null, "kinetic_energy_and_motion": "Hg 92%"}, {"frequency_cm-1": 88, "symmetry": "A1", "area_percent_of_strongest": null, "kinetic_energy_and_motion": "Hg 98%"}, {"frequency_cm-1": 102, "symmetry": "A1", "area_percent_of_strongest": null, "kinetic_energy_and_motion": "Cd 67%, Hg 25%"}, {"frequency_cm-1": 107, "symmetry": "A1", "area_percent_of_strongest": null, "kinetic_energy_and_motion": "Cd 54%, Hg 39%"}, {"frequency_cm-1": 176, "symmetry": "E", "area_percent_of_strongest": null, "kinetic_energy_and_motion": "S 87%; stretches Hg–S"}, {"frequency_cm-1": 179, "symmetry": "A1", "area_percent_of_strongest": null, "kinetic_energy_and_motion": "S 83%; stretches Hg–S"}, {"frequency_cm-1": 181, "symmetry": "E", "area_percent_of_strongest": null, "kinetic_energy_and_motion": "S 88%; stretches Hg–S"}, {"frequency_cm-1": 188, "symmetry": "E", "area_percent_of_strongest": null, "kinetic_energy_and_motion": "S 89%; stretches Hg–S"}, {"frequency_cm-1": 194, "symmetry": "E", "area_percent_of_strongest": null, "kinetic_energy_and_motion": "S 89%; stretches Hg–S"}, {"frequency_cm-1": 195, "symmetry": "E", "area_percent_of_strongest": null, "kinetic_energy_and_motion": "S 90%; stretches Hg–S"}, {"frequency_cm-1": 203, "symmetry": "E", "area_percent_of_strongest": null, "kinetic_energy_and_motion": "S 91%; stretches Hg–S"}, {"frequency_cm-1": 209, "symmetry": "E", "area_percent_of_strongest": null, "kinetic_energy_and_motion": "S 91%; stretches Hg–S"}, {"frequency_cm-1": 212, "symmetry": "E", "area_percent_of_strongest": null, "kinetic_energy_and_motion": "S 92%; stretches Hg–S"}, {"frequency_cm-1": 245, "symmetry": "E", "area_percent_of_strongest": null, "kinetic_energy_and_motion": "S 81%, Cd 19%; stretches Cd–S"}, {"frequency_cm-1": 246, "symmetry": "A1", "area_percent_of_strongest": null, "kinetic_energy_and_motion": "S 89%; stretches Hg–S"}, {"frequency_cm-1": 246, "symmetry": "E", "area_percent_of_strongest": null, "kinetic_energy_and_motion": "S 81%, Cd 18%; stretches Cd–S"}, {"frequency_cm-1": 249, "symmetry": "A1", "area_percent_of_strongest": null, "kinetic_energy_and_motion": "S 88%; stretches Hg–S"}, {"frequency_cm-1": 265, "symmetry": "A1", "area_percent_of_strongest": null, "kinetic_energy_and_motion": "S 90%; stretches Hg–S"}, {"frequency_cm-1": 267, "symmetry": "A1", "area_percent_of_strongest": null, "kinetic_energy_and_motion": "S 92%; stretches Hg–S"}, {"frequency_cm-1": 276, "symmetry": "A1", "area_percent_of_strongest": null, "kinetic_energy_and_motion": "S 96%; stretches Hg–S"}, {"frequency_cm-1": 283, "symmetry": "A1", "area_percent_of_strongest": null, "kinetic_energy_and_motion": "S 94%; stretches Hg–S"}, {"frequency_cm-1": 288, "symmetry": "A1", "area_percent_of_strongest": null, "kinetic_energy_and_motion": "S 98%; stretches Hg–S"}, {"frequency_cm-1": 291, "symmetry": "A1", "area_percent_of_strongest": null, "kinetic_energy_and_motion": "S 93%"}, {"frequency_cm-1": 294, "symmetry": "A1", "area_percent_of_strongest": null, "kinetic_energy_and_motion": "S 96%"}], "optical_modes_by_where_symmetry_allows_them": {"Raman and infrared": "19A1 + 19E"}, "mean_electronic_permittivity": null}, "ground_state": {"method": "r²SCAN+rVV10", "program": "dft", "energy_above_hull_meV_per_atom": 36, "magnetic_order": "none"}, "notes_on_the_results": {"notes": ["In r²SCAN+rVV10 the crystal has almost no gap, so any laser would be in resonance.", "In r²SCAN+rVV10 the gap is only 0.07 eV, under our limit of 0.1 eV, below which the response to a field may not be converged.", "In r²SCAN+rVV10 the least direct gap is only 0.07 eV, under our limit of 0.7 eV, below which a response of third order depends strongly on the gap, and may not be converged.", "The program's own bound on the numerical error of the Raman tensors, in r²SCAN, stayed over a quarter of their largest entry on the meshes that were tried. That happens where the bands are light and the gap is narrow, and here the gap on the k-mesh is about 0.1 eV. So the lines' areas, the permittivity and any longitudinal frequency are unsettled, and nothing that rests on them counts as a value.", "Its lines under 50 cm⁻¹ aren't counted among the strongest, in the shares or in the efficiencies. They lie close to the laser's own line, and their areas go nearly as the inverse square of an unsure frequency. As calculated, and in percent of the strongest line above 50 cm⁻¹, those areas are 4 at 12, 2 at 12, 4 at 18, 7 at 19, 64 at 19, 1 at 20, 2 at 21, 2 at 28, under 1 at 30, 27 at 34 and 3 at 36 cm⁻¹.", "By the unsettled areas, the line of largest area above 50 cm⁻¹, at 246 cm⁻¹ and of symmetry A1, has an efficiency of 19508 × 10⁻⁹ per cm and steradian, and 34% of the area of all the transverse lines above 50 cm⁻¹. Together, they have 57509 × 10⁻⁹ per cm and steradian.", "In the vibration at 246 cm⁻¹, with the largest move of an atom taken as 0.1 Å, the first-order changes of length include −0.02 to +0.03 Å for Cd–S (2.53 to 2.54 Å long) and −0.11 to +0.11 Å for Hg–S (2.55 to 2.56 Å long).", "For the three strongest lines above 50 cm⁻¹ by the unsettled areas, the sites with at least 15% of the kinetic energy are: S10 (23%), S8 (20%) and S3 (15%) in the A1 line at 246 cm⁻¹; none in the A1 line at 179 cm⁻¹; S9 (28%) and S4 (17%) in the A1 line at 249 cm⁻¹. An element's sites are numbered in the structure's order.", "The Raman tensors hadn't settled with the k-points and the real-space grids. The DFT code bounds their error by 6607% of the largest entry, and a strength goes as their square.", "With a least direct gap of only 0.07 eV in r²SCAN+rVV10, the Raman strengths are rough, and in our test a gap of 1.2 eV gave ZnO the wrong strongest line. They grow fast as a gap narrows, so any error in the gap shows in them, and a laser of 2.33 eV that is near the real gap, or above it, gives other strengths, by resonance.", "The lowest frequency is too near zero to tell whether the crystal would distort, since for such a vibration a real one under 20 cm⁻¹ can't be told from an imaginary one.", "Spin–orbit coupling, which this spectrum leaves out, closes the crystal's calculated gap, and if it closes the real one these values don't hold.", "The remaining notes are on the crystal's structure and ground state.", "In r²SCAN+rVV10, a gap as narrow as this crystal's is often half the real one, or less."]}, "run_times": {"this_property": ["r²SCAN+rVV10 finite-difference Γ-point phonons with their ground state (20 atoms, 225 k-points): 48 min on 16 vCPUs (Intel Xeon).", "r²SCAN+rVV10 finite-difference Γ-point phonons with their ground state (20 atoms, 144 k-points): 14 min on 16 vCPUs (AMD EPYC).", "r²SCAN DFPT permittivity and Born charges with their ground state (20 atoms, 144 k-points, 441-point k-mesh for the density and further k-points of its own for the field's response): 4.5 min on 16 vCPUs (AMD EPYC).", "r²SCAN DFPT Raman tensors and χ⁽²⁾ with their ground state, 2 runs (20 atoms, 196-point k-mesh for the field's response in a reduced basis): 97 min (36 k-points) and 2.0 h (64 k-points) on 16 vCPUs (Intel Xeon).", "Together these used 76 vCPU-hours."]}}